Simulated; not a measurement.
{"formula": "C14H8Cu2N6O", "space_group": "C2/c", "property": "doping limits", "method": {"name": "r²SCAN+rVV10 supercells of the charged native defects, at one k-point, corrected for their size, and set against HSE06's band edges", "program": "VASP 6.6.1, with our DFT code for the band edges and the permittivity, and pydefect 0.10.1 for the correction", "known_error": "Where two crystals' limits differed by 0.75 eV or more, the one with the lower value had reached the higher measured carrier density in 26 of 26 p-type pairs, mostly against three oxides, and 36 of 47 n-type ones, and in wide gaps the limits can be too hopeful by 0.7 eV or more."}, "notes": ["A limit is the Fermi level at which the first of these native defects costs nothing, and says nothing of whether a dopant dissolves or is shallow.", "The remaining notes are on the crystal's structure and ground state.", "r²SCAN+rVV10 puts Cu's and Ag's filled d levels too high, so such a compound's gap is typically 0.6 to 1.1 eV too narrow, and can close."], "caution": "Some of these results are doubtful; see the notes after them.", "structure": {"cell": {"a": 9.617, "b": 15.542, "c": 9.269, "beta": 108.59}, "sites": [["Cu", "8f", 0.2116, 0.0508, 0.1653], ["C", "8f", 0.0065, 0.2029, 0.4224], ["C", "8f", 0.0482, 0.289, 0.4387], ["C", "8f", 0.0583, 0.3527, 0.1047], ["C", "8f", 0.1155, 0.2908, 0.7831], ["C", "8f", 0.2055, 0.004, 0.4858], ["C", "8f", 0.2043, 0.3282, 0.1619], ["C", "8f", 0.2361, 0.2408, 0.1701], ["O", "4e", 0, 0.7636, 0.25], ["N", "8f", 0.0754, 0.3713, 0.7713], ["N", "8f", 0.1337, 0.1781, 0.1306], ["N", "8f", 0.2067, 0.026, 0.3654], ["H", "8f", 0.0287, 0.4203, 0.0939], ["H", "8f", 0.0862, 0.1511, 0.4526], ["H", "8f", 0.163, 0.3066, 0.4843], ["H", "8f", 0.209, 0.1244, 0.8036]], "relaxed_in": "r²SCAN+rVV10", "starting_structure": "a measured one from the Crystallography Open Database"}, "values": {"host_band_gap_eV": 1.84, "p_type_limit_above_valence_band_eV": null, "n_type_limit_below_conduction_band_eV": 1.46, "growth_for_these_limits": "the one that needs the least gas", "are_only_lower_bounds": true}, "ground_state": {"method": "r²SCAN+rVV10", "program": "our DFT code", "energy_above_hull_meV_per_atom": 292, "magnetic_order": "none"}, "notes_on_the_results": {"notes": ["The limits are from vacancies of Cu, C, O, N and H; the vacancies of whole C₁₂N₄H₈O and CN groups; interstitial Cu, C, O, N and H; the antisites Cu on C, Cu on O, Cu on N, Cu on H, C on Cu, C on O, C on N, C on H, O on Cu, O on C, O on N, O on H, N on Cu, N on C, N on O, N on H, H on Cu, H on C, H on O and H on N. Of the sites of C and H, only three each were calculated. Net charges are in brackets, with any spin. The elements' usual charges are no guide here, so each is taken with its electrons paired at growing charges of both signs, up to one that is too great for it, and beyond 4 only as far as its ions' full charges lead. Unpaired electrons are tried where one of those states has a level for them. A listed state needn't be the defect's stable one anywhere in the gap, and at a high charge may include carriers that the host traps beside it. A defect that rebuilds its bonds in a way that wasn't calculated may cost less, which would make a limit too hopeful. No group was calculated as an interstitial. The supercell has 124 atoms, and its images lie 9.6 Å apart. There, at one mean-value k-point, away from Γ, VASP relaxed 482 defect structures with PBEsol, and then, with r²SCAN+rVV10, each defect's best at each charge that it held. A relaxation stops, often at its first step in the second functional, once it is predicted to gain under 4 meV more in the first or 8 meV in the second, and that gain is counted. One that runs out of steps may have up to 50 meV left. The size correction (after Kumagai and Oba) uses a static permittivity of 3.7 to 4.9 by axis.", "Aligned by the mean electrostatic potential, HSE06's valence-band top lies 0.73 eV below r²SCAN+rVV10's, and its conduction-band bottom 0.31 eV above r²SCAN+rVV10's, whose gap is 0.81 eV with the supercell's settings. The chemical potentials are bounded by the crystal's competing phases, calculated in our DFT code with r²SCAN+rVV10 at 0 K, and by H₂, N₂ and O₂ at 1000 K and 1 bar, with free energies from CODATA and the NIST-JANAF tables. Any lower form of its own formula is ignored. These energies put the crystal 292 meV per atom above its competing phases of other formulas, so it is taken as level with them, which narrows the chemical potentials' range or fixes them. No growth is in equilibrium with so unstable a crystal. Its own atoms' chemical potentials are on average 0.29 eV higher than those that are used, and one element's may be many times that, which could shift a limit either way.", "p-type limit: not settled, since a calculation gave no energy for H on O (+), which might pin first. The structures that did settle put it at 1.20 eV or more, counted from the valence-band top into the gap. With the Fermi level at that value, N on C (+) costs nothing. This is with chemical potentials, counted from the elements at 0 K, of 0.00 eV for Cu, 0.00 eV for C, −2.56 eV for O, −0.13 eV for N and −0.44 eV for H, in equilibrium with elemental C, elemental Cu, solid C₃H₆N₆, solid NH₄CH₂O₂N from the Materials Project and solid NH₃ from the Materials Project. By these energies the crystal can't form from H₂, N₂ and O₂ at 1000 K and 1 bar (−0.71 eV for H, −1.03 eV for N and −1.10 eV for O), so the growth that needs the least of those gases is taken, whether or not it is the best. For p-type doping it is usually the worst.", "In that growth, with the Fermi level at the valence-band top, the formation energies, in the order in which the donors would pin it, are −1.20 eV for N on C (+), −0.47 eV for the CN vacancy (+), −0.31 eV for interstitial Cu (+), 0.13 eV for O on N (+), 0.27 eV for interstitial H (+), 0.94 eV for interstitial N (+), 2.78 eV for O on C (2+), 2.07 eV for O on C (+, spin 1/2), 2.12 eV for the H vacancy (+), 2.17 eV for Cu on C (+), 2.26 eV for H on C (+), 3.40 eV for interstitial C (+, spin 1/2) and 3.86 eV for the N vacancy (+). Where a defect costs more at a greater charge, by these energies it never takes that charge with the Fermi level in the gap. For Cu on O (+) and H on N (2+) there is only a rough estimate from PBEsol, by which each would pin the Fermi level later. N on C (+) has 1 N at 1.14 Å, where C had 1 N at 1.17 Å.", "n-type limit: 1.46 eV, counted from the conduction-band bottom into the gap. With the Fermi level there, N on O (−) costs nothing. This is with chemical potentials, counted from the elements at 0 K, of 0.00 eV for Cu, 0.00 eV for C, −2.29 eV for O, 0.00 eV for N and −0.58 eV for H, in equilibrium with elemental C, elemental Cu, solid C₃H₆N₆ and solid NH₄CH₂O₂N from the Materials Project. By these energies the crystal can't form from H₂, N₂ and O₂ at 1000 K and 1 bar (−0.71 eV for H, −1.03 eV for N and −1.10 eV for O), so the growth that needs the least of those gases is taken, whether or not it is the best. For p-type doping it is usually the worst.", "In that growth, with the Fermi level at the conduction-band bottom, the formation energies, in the order in which the acceptors would pin it, are −1.46 eV for N on O (−), 0.18 eV for O on H (−), 0.96 eV for interstitial C (2−), 0.53 eV for interstitial C (−, spin 1/2), 0.66 eV for N on C (−), 0.68 eV for O on Cu (−), 0.80 eV for interstitial N (−), 0.84 eV for C on N (−), 0.87 eV for the N vacancy (−), 2.04 eV for the C vacancy (2−), 1.07 eV for H on C (−), 1.12 eV for the C vacancy (−, spin 1/2), 2.46 eV for C on O (2−), 1.29 eV for the H vacancy (−), 1.29 eV for interstitial H (−), 2.80 eV for N on H (2−), 2.87 eV for H on N (2−), 1.56 eV for H on N (−, spin 1/2), 1.56 eV for the Cu vacancy (−), 1.65 eV for N on H (−, spin 1/2), 1.69 eV for C on O (−, spin 1/2), 3.60 eV for Cu on N (2−), 1.81 eV for H on O (−), 3.73 eV for the O vacancy (2−), 1.88 eV for the O vacancy (−, spin 1/2), 1.88 eV for O on N (−), 2.07 eV for N on Cu (−, spin 1/2), 2.15 eV for Cu on C (−), 2.62 eV for Cu on N (−, spin 1/2), 3.45 eV for Cu on O (−), 3.84 eV for C on Cu (−) and 3.98 eV for C on H (−). Where a defect costs more at a greater charge, by these energies it never takes that charge with the Fermi level in the gap. For a lower form of C on H (−) there is only a rough estimate from PBEsol, by which it would pin the Fermi level later. N on O (−) has 2 C at 1.34 Å, where O had 2 C at 1.35 Å.", "The Cu vacancy (+), the C vacancy (2+), the C vacancy (+), the O vacancy (2+), the O vacancy (+), the N vacancy (3+), the N vacancy (2+), the H vacancy (3+), the H vacancy (2+), the C₁₂N₄H₈O vacancy (2+), the CN vacancy (3+), the CN vacancy (2+), interstitial Cu (3+), interstitial Cu (2+), interstitial C (2+), interstitial C (4+), interstitial C (3+), interstitial O (2+), interstitial O (+), interstitial N (3+), interstitial N (2+), interstitial H (3+), interstitial H (2+), Cu on C (3+), Cu on C (2+), Cu on O (3+), Cu on N (2+), Cu on N (+), Cu on H (2+), Cu on H (+), C on Cu (+), C on O (2+), C on O (+), C on N (+), C on H (+), O on Cu (+), O on C (4+), O on N (3+), O on N (2+), O on H (+), N on Cu (2+), N on Cu (+), N on C (3+), N on C (2+), N on O (+), N on H (2+), N on H (+), H on Cu (2+), H on Cu (+), H on C (3+), H on C (2+), H on O (3+), H on N (4+) and H on N (3+) are left out, since each doesn't hold that charge here, and takes electrons from the valence band or from distant atoms. The Cu vacancy (3−), the Cu vacancy (2−), the C vacancy (4−), the C vacancy (3−), the O vacancy (4−), the O vacancy (3−), the N vacancy (3−), the N vacancy (2−), the H vacancy (3−), the H vacancy (2−), the C₁₂N₄H₈O vacancy (2−), the C₁₂N₄H₈O vacancy (−), the CN vacancy (−), interstitial Cu (−), interstitial C (4−), interstitial C (3−), interstitial O (2−), interstitial O (−), interstitial N (3−), interstitial N (2−), interstitial H (3−), interstitial H (2−), Cu on C (3−), Cu on C (2−), Cu on O (3−), Cu on O (2−), Cu on N (4−), Cu on N (3−), Cu on H (2−), Cu on H (−), C on Cu (3−), C on Cu (2−), C on O (4−), C on O (3−), C on N (3−), C on N (2−), C on H (3−), C on H (2−), O on Cu (3−), O on Cu (2−), O on C (2−), O on C (−), O on N (3−), O on N (2−), O on H (3−), O on H (2−), N on Cu (2−), N on C (3−), N on C (2−), N on O (3−), N on O (2−), N on H (4−), N on H (3−), H on Cu (2−), H on Cu (−), H on C (3−), H on C (2−), H on O (3−), H on O (2−), H on N (4−) and H on N (3−) are left out, since each doesn't hold that charge here, and gives electrons to the conduction band or to distant atoms. O on C (3+) is left out, since it gave no energy, so a limit may in truth lie deeper in the gap. Whether a defect holds a charge was tested only in PBEsol or r²SCAN, so a state that is left out might be held with the Fermi level between r²SCAN's band edge and HSE06's. One of the runs for each of interstitial C (2+), interstitial C (4+), interstitial O (2+), interstitial H (+), Cu on C (+), Cu on O (+), Cu on N (2+), C on Cu (+), C on H (+), O on N (+), H on C (+), H on C (3+), H on N (2+), H on N (4+), Cu on N (2−), H on C (−) and H on N (2−) gave no usable energy, so a cheaper form may have been missed. A hole or an electron in a wide orbital that is made of a band's own states is taken to move with that band's edge from r²SCAN to HSE06. The formation energies above include that change, which is 0.63 eV for the C vacancy (2−), 1.26 eV for the O vacancy (2−), 0.63 eV for Cu on N (2−), 0.31 eV for Cu on N (−, spin 1/2), 0.63 eV for N on C (−) and 0.63 eV for H on N (2−).", "The remaining notes are on the crystal's structure and ground state.", "Its volume ends 5% smaller than in the measured structure from which it began. The calculation leaves out thermal and zero-point expansion."]}, "run_times": {"this_property": ["Our DFT code, r²SCAN single point, 2 runs (62 atoms): 11 s (18 k-points) and 20 s (4×4×4 k-mesh) on 16 vCPUs (AMD EPYC).", "Our DFT code, r²SCAN single point with band energies, 4 runs (62 atoms): from 13 s (30 k-points, bands at 4 k-points) to 33 s (32 k-points, bands at 78 k-points) on 16 vCPUs (AMD EPYC), summing to 87 s.", "Our DFT code, HSE06 single point with band energies (62 atoms, 3×3×3 k-mesh, bands at 4 k-points): 6.1 min on 32 vCPUs (Intel Xeon).", "Our DFT code, r²SCAN DFPT Γ-point phonons, permittivity and Born charges with their ground state (62 atoms, 32 k-points, further k-points of its own for the field's response): 7.9 min on 16 vCPUs (Intel Xeon).", "pydefect, finite-size charge corrections, 506 runs: 2 to 4 s each on 4 vCPUs, summing to 24 min.", "Its runs, timed or not, include those on the perfect crystal, and any on an element, but not those behind its hull of competing phases."]}}